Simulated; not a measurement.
{"formula": "Co5Ge3", "space_group": "C2/c", "property": "a calculation that gave no result", "of": {"calculation": "small strains"}, "method": {"name": "small strains, for the crystal as relaxed in r²SCAN", "program": "The DFT code for the ground state"}, "notes": ["The remaining notes are on the crystal's structure and ground state.", "r²SCAN puts the magnetic metals Cr, Fe and Co too low in energy beside many of their compounds, so one that has been made can seem unstable, most of all where that element is among its competing phases.", "r²SCAN can give a metal moments that are too large, or that the real one lacks, and can choose the wrong order."], "structure": {"cell": {"a": 10.612, "b": 6.71, "c": 6.217, "beta": 118.66}, "sites": [["Co", "4c", 0.25, 0.25, 0], ["Co", "8f", 0.0759, 0.2453, 0.1553], ["Co", "8f", 0.1731, 0.4169, 0.5841], ["Ge", "4e", 0, 0.605, 0.25], ["Ge", "8f", 0.1506, 0.0684, 0.5568]], "relaxed_in": "r²SCAN", "starting_structure": "a calculated one from the Open Quantum Materials Database"}, "ground_state": {"method": "r²SCAN", "program": "dft", "energy_above_hull_meV_per_atom": 77, "magnetic_order": "antiferromagnetic"}, "notes_on_the_results": {"notes": ["A strained cell's calculation didn't finish."]}, "run_times": {"this_calculation": ["r²SCAN relaxation in a fixed cell for the elastic constants, 4 runs (32 atoms, 280 k-points, spin-polarised): from 2.1 min (5 steps) to 3.7 min (8 steps) on 16 vCPUs, summing to 11 min.", "r²SCAN relaxation in a fixed cell for the elastic constants, with its SCF unconverged (32 atoms, 280 k-points, spin-polarised, 3 steps): 2.9 h on 16 vCPUs (AMD EPYC).", "r²SCAN relaxation in a fixed cell for the elastic constants, 2 runs (32 atoms, 280 k-points, spin-polarised): 2.5 h (11 steps) and 2.5 h (13 steps) on 16 vCPUs (AMD EPYC).", "r²SCAN relaxation in a fixed cell for the elastic constants, unfinished (32 atoms, 280 k-points, spin-polarised): 6.7 h on 16 vCPUs (Intel Xeon).", "Together these used 238 vCPU-hours."]}}